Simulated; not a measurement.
{"formula": "RbCoPuCl6", "space_group": "C2", "property": "relaxed structure and formation energy", "method": {"name": "r²SCAN+U+rVV10 (U = 2.3 eV on Co)", "program": "dft", "known_error": "On oxides and halides with a U in our tests, it missed measured formation enthalpies by 0.03 eV per atom and volumes by 2% on average."}, "notes": ["A learned potential took the relaxation's first steps, and DFT finished it. No distortion of lower symmetry was looked for, except any that an order of spins or orbitals brings, so the crystal may be unstable against one.", "The values with spin–orbit coupling rest on a further run, with no atom moved and the spins started along c. All the others leave it out. With Pa to Cm we haven't tested the coupling's effect on the formation energy against measurement, and it can differ much between functionals and between programs.", "The hull is built from a list of measured and predicted phases of these elements, in the same method. Most of those were relaxed by a learned potential and then loosely by DFT, which in a few left the potential's cell as it was.", "The energies of the metals with a U, and of O₂, F₂ and Cl₂, each have a shift that is fitted to measured formation enthalpies.", "The density takes Pu's mass number as 244.", "A label such as Cl1 counts that element's sites, in the structure's order.", "The crystal's structure is within 0.1 Å of space group P312.", "Our list of phases has no other structure of this formula, so none was compared.", "A partly filled 5f shell has several states in r²SCAN, and a calculation can end in one that is up to 0.1 eV per atom above the lowest, with another gap and another ranking of the magnetic orders.", "The moments on plutonium are the spins alone, without the orbital moment, which opposes the spin and is usually as large or larger. The real moments on plutonium, and their order, may be quite different, or they may vanish. With five 5f electrons plutonium's real moment is about 1 μB at most, and with six it is zero, so a larger spin here doesn't mean a larger real moment.", "Plutonium has no stable isotope, so this crystal is radioactive.", "With spin–orbit coupling a gap in r²SCAN+U+rVV10 is usually too narrow, so it needn't be nearer the real one than the gap without.", "r²SCAN+U+rVV10 can choose the wrong magnetic order, or give one to a crystal that really has none.", "With a U, an order of the d orbitals can distort a crystal far more than it really does."], "caution": "Some of these results are doubtful; see the notes after them.", "values": {"formation_energy_eV_per_atom": -1.892, "energy_above_hull_meV_per_atom": 67, "band_gap_eV": 1.11, "gap_is_direct": true, "least_direct_gap_eV": 1.11, "density_g_per_cm3": 3.6, "volume_Å3_per_atom": 30.81, "magnetic_order": "ferrimagnetic", "kind_of_order_is_decided_in_this_method": false, "net_moment_μB_per_formula_unit": 2.0, "formation_energy_with_spin_orbit_eV_per_atom": -1.88, "band_gap_with_spin_orbit_eV": 0.96, "dimensions_of_bonding": 3, "is_polar": false, "nearest_neighbours_Å": {"Co–Cl": 2.46, "Pu–Cl": 2.71, "Rb–Cl": 3.23}, "neighbours": {"Rb": "6 Cl at 3.23 Å [RbCl₆ octahedron, angles 84 to 100°]", "Co": "6 Cl (2 at 2.46 and 4 at 2.47 Å) [CoCl₆ octahedron, angles 88 to 96°]", "Pu": "6 Cl (2 at 2.71, 2 at 2.72 and 2 at 2.73 Å) [PuCl₆ octahedron, angles 78 to 96°]", "Cl1": "1 Co at 2.47 Å, 1 Pu at 2.71 Å and 1 Rb at 3.23 Å", "Cl2": "1 Co at 2.46 Å, 1 Pu at 2.73 Å and 1 Rb at 3.23 Å", "Cl3": "1 Co at 2.47 Å, 1 Pu at 2.72 Å and 1 Rb at 3.23 Å"}, "shortest_distances_of_other_pairs_Å": {"Co–Pu": 3.88}, "lowest_mixture_of_other_formulas": [{"formula": "Rb2PuCl5", "space_group": "Pnma", "share_of_atoms": 0.444, "formation_energy_eV_per_atom": -2.398, "structure_is_from": "the Materials Project"}, {"formula": "CoCl2", "space_group": "R-3m", "share_of_atoms": 0.333, "formation_energy_eV_per_atom": -1.06, "structure_is_from": "the Materials Project"}, {"formula": "PuCl3", "space_group": "P6_3/m", "share_of_atoms": 0.222, "formation_energy_eV_per_atom": -2.43, "structure_is_from": "the Materials Project"}], "energy_above_that_mixture_meV_per_atom": 67}, "structure": {"cell": {"a": 6.733, "b": 11.718, "c": 7.029, "beta": 90.08}, "sites": [["Rb", "2a", 0, 0, 0], ["Co", "2b", 0, 0.3339, 0.5], ["Pu", "2b", 0, 0.6654, 0.5], ["Cl", "4c", 0.1285, 0.4862, 0.2904], ["Cl", "4c", 0.1594, 0.1919, 0.2924], ["Cl", "4c", 0.2031, 0.8235, 0.2946]], "relaxed_in": "r²SCAN+U+rVV10 (U = 2.3 eV on Co)", "before_relaxation": {"source": "a calculated one from the Alexandria database", "space_group": "P312", "cell": {"a": 6.625, "c": 7.545}, "sites": [["Rb", "1a", 0, 0, 0], ["Co", "1d", "1/3", "2/3", 0.5], ["Pu", "1f", "2/3", "1/3", 0.5], ["Cl", "6l", 0.0254, 0.373, 0.6932]]}}, "notes_on_the_results": {"notes": ["The crystal's relaxation began in space group P312 with 9 atoms in the primitive cell, and didn't keep that symmetry.", "Through its 6 Cl, Co shares edges with 3 Pu. Through its 6 Cl, Pu shares edges with 3 Co. That count leaves out Rb.", "The formation energy is relative to bcc Rb, Co's fitted energy, distorted δ-Pu (not its usual form, antiferromagnetic in r²SCAN+rVV10, unlike the real metal) and Cl₂'s fitted energy.", "The magnetic order is undecided, since the lowest states are too close to rank with confidence.", "Occupations of the d shells' natural orbitals, out of 1 for each spin, with U = 2.3 eV on Co: Co, majority 1.00 × 5 and minority 1.00, 0.99, 0.13 × 2, 0.04.", "The electrons with a U may settle in several states, and this is the lowest that a search found in this cell. The orbitals with a U have less symmetry than the starting structure, and the atoms were free to follow.", "The band gap is direct, at the zone-boundary point k = (0, 1, 0). Both edges of the gap belong to the majority spin. The valence bands are as high at the zone-boundary point k = (0.5, 0.5, 0), to within 0.01 eV. r²SCAN puts the filled 5f levels of plutonium too high and the empty ones too low, so the real gap may be much wider than r²SCAN's, as it was by 1.5 to 2 eV in our tests of three dioxides. Here k is in the reciprocal axes of the conventional cell."]}, "run_times": {"relaxation_and_ground_state": ["The learned potential PET-OMat, first guess at the structure, which DFT may not use (9 atoms): 11 s on 4 vCPUs (AMD EPYC).", "r²SCAN+U+rVV10 single point, 19 runs (9 atoms, spin-polarised): from 59 s (3×3×3 k-mesh, light settings) to 5.5 min (32 k-points) on 4 vCPUs (Intel Xeon), summing to 50 min.", "r²SCAN+U+rVV10 single point, 14 runs (spin-polarised, light settings): from 25 s (18 atoms, 20 k-points) to 92 s (9 atoms, 180 k-points) on 16 vCPUs, summing to 14 min.", "r²SCAN+U+rVV10 search for the lowest filling of the orbitals, 3 runs (9 atoms, 12 k-points, spin-polarised, light settings): 73 s to 5.4 min each on 4 vCPUs (Intel Xeon), summing to 9.7 min.", "r²SCAN+U+rVV10 relaxation, 11 runs (spin-polarised): from 2.8 min (9 atoms, 144 k-points, 2 steps) to 9.9 min (18 atoms, 16 k-points, 11 steps) on 16 vCPUs, summing to 58 min.", "r²SCAN+U+rVV10 single point with band energies, 2 runs (9 atoms, 160 k-points, spin-polarised): 2.6 min (bands at 43 k-points) and 3.1 min (bands at 78 k-points) on 16 vCPUs (Intel Xeon).", "r²SCAN+U+rVV10 single point with band energies (9 atoms, 3×3×3 k-mesh, bands at 17 k-points, spin-polarised): 2.6 min on 4 vCPUs (Intel Xeon).", "r²SCAN+U+rVV10+SOC single point with band energies, 2 runs (9 atoms, 3×3×3 k-mesh): 2.2 min (bands at 17 k-points) and 12 min (with a search for the band edges over many further k-points) on 16 vCPUs (Intel Xeon).", "Together these used 29 vCPU-hours."]}}